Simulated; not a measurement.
{"material": "amorphous SiO₂/largely crystalline HfO₂ with an oxide layer of 50% Dy and 50% Ra, at 3.6×10¹⁴ cations/cm²", "family": "thinner and thicker dipole layers between amorphous silica and largely crystalline hafnia", "design": {"dopant": "Ra", "codopant": "Dy", "share": 50, "cations": 4}, "added_cations_1e14_per_cm2": {"Dy": 1.81, "Ra": 1.81}, "method": "Learned potentials made this structure. NEP89 quenched the two films, and PET-MAD relaxed them, and then, with every mass set to 25 u, melted the middle of the stack at 5000 K, held it at 3200 K for 4.5 ps, cooled it to 1400 K in 9 ps and then to 100 K, and relaxed it. r²SCAN in our DFT code at 500 eV (PAW, Γ point, dipole correction) then relaxed it for up to 12 steps, towards 0.12 eV/Å. Atoms tagged 0 stayed where the potentials put them, and those tagged 2 moved as one body. The undoped stacks' and crystalline oxides' values were calculated beforehand in our DFT code, with the same PAW files. A threshold shift is the vacuum step of a blank, which is the same stack with a layer of HfO₂, less this stack's. The learned potential is poor for open 4f shells, so it melted Y in place of Dy, and only the DFT relaxation tells the two apart. There Dy is trivalent, with its 4f electrons held in the core, so their levels are left out of the gap. The blank's layer has as many cations as this one. What HSE06 adds to the blank is taken from a blank with eight. No cell was tested for whether bonds still join the silica to the hafnia.", "check_against_measurements": "At this dose the method failed its check. With La, Al and Y, mean shifts from the blank were 0.165 V off, where predicting no shift gives 0.166, though the three came out in the measured order. From the stack with no layer, which wasn't the check's zero, they were 0.05 V off. The measured values were interpolated or scaled from other doses, and the other elements and quantities are unchecked at this one. Measured with Dy alone, in other stacks: about −0.25 V from a 1 nm cap, of which an unknown share reached the interface (Van Elshocht et al., Journal of Vacuum Science and Technology B 27, 209, 2009). No measured shift was compared for Ra.", "limits": "There is no silicon channel, gate metal or fixed charge, and the layer was put at the interface by hand. The potentials have no explicit long-range electrostatics. PET-MAD's energies favour large dipoles more than r²SCAN's do, so it probably exaggerates differences between layers. The slab's free faces can set its gap. The melt's height is fixed by an assumed volume for each oxide, which the added thickness mostly repeats.", "note": "This is one small glass. Its step scatters from glass to glass by 0.6 to 1.2 V, depending on the layer, so only the mean of many is a prediction. A state's shares are as our DFT code divides it among the atoms, and another division would give other shares.", "caution": "Some of these results are doubtful; see the notes after them.", "zero_of_the_shifts": "The blank only adds HfO₂ to HfO₂, which should shift nothing, yet its vacuum step lies 0.21 ± 0.05 V from that of the stack with no layer, for an unknown cause. So the zero of these shifts is unsure by about that much, and those from the blank were mostly more negative than the measured ones.", "threshold_shift_of_all_cells_V": {"mean": -0.518, "standard_error": 0.079, "cells": 128, "mean_from_the_stack_with_no_layer": -0.305}, "r2SCAN": {"vacuum_step_hafnia_less_silica_eV": -0.002, "slab_gap_eV": 3.17, "highest_filled_state_shares": {"O": 0.95, "Si": 0.0, "Hf": 0.04, "Dy": 0.0, "Ra": 0.0}, "lowest_empty_state_shares": {"O": 0.52, "Si": 0.48, "Hf": 0.0, "Dy": 0.0, "Ra": 0.0}, "threshold_shift_V": -1.636, "largest_force_left_eV_per_angstrom": 0.093, "dopants": {"Dy": {"effective_coordination_number": 4.87, "oxygen_bond_angstrom": 2.255, "share_of_its_oxygens_on_Si": 0.44, "share_of_its_oxygens_on_Hf": 0.56}, "Ra": {"effective_coordination_number": 7.25, "oxygen_bond_angstrom": 2.864, "share_of_its_oxygens_on_Si": 0.29, "share_of_its_oxygens_on_Hf": 0.79}}, "Si_O_Si_bridges": 43, "oxygens_on_one_Si": 9, "O_O_bonds": 0}, "HSE06_on_that_structure": {"vacuum_step_hafnia_less_silica_eV": -0.1, "slab_gap_eV": 4.245}, "structure_from_the_learned_potentials": {"cell_angstrom": [10.5, 10.5, 28.0], "elements": "O O Si O Si O Si O O O O Si O Si O O Si O O O O O O Si O O O O Si O O O Si Si Si O O Si O O Si O Si O O Si Si O O Si O Si Si O Si Si O O O O O O O O O O O Si O O Si Si O O Hf Hf O O O Hf Hf O O O O Hf Hf O Hf O Hf Hf O O O O O O O Hf Hf O O O O O O O O O Hf Hf O O O Hf Hf O O Hf O Hf O O O O Hf O Hf Hf O Hf Hf O O O O O Hf O Hf O O O Dy O Ra O O Ra Dy O O", "tags": "000011001110110101010000001100001000010110110011101011110100011001001010111221221112122122212111212211112111122112121222212221112221122212121221111111111", "positions_angstrom": [[2.664, 7.051, 7.425], [5.564, 3.476, 7.896], [6.219, 0.589, 6.926], [2.446, 10.055, 8.836], [1.242, 4.492, 11.383], [5.323, 8.418, 11.522], [6.163, 3.412, 6.396], [1.375, 8.033, 5.392], [10.377, 0.535, 12.388], [6.814, 6.733, 10.009], [9.712, 8.556, 11.544], [8.824, 4.387, 7.214], [0.823, 3.633, 12.675], [5.166, 8.31, 13.155], [7.292, 1.156, 8.038], [0.334, 5.905, 11.484], [5.41, 6.345, 5.902], [4.136, 7.058, 9.769], [6.736, 7.254, 5.593], [0.135, 10.34, 9.849], [0.376, 8.959, 7.644], [8.032, 5.595, 7.894], [9.531, 3.603, 8.454], [0.558, 3.048, 8.476], [3.46, 4.846, 8.475], [6.916, 9.828, 6.192], [4.664, 9.504, 14.046], [5.767, 1.157, 10.379], [0.179, 8.973, 6.045], [4.008, 6.889, 5.208], [3.392, 2.081, 8.496], [5.607, 4.732, 5.578], [3.924, 5.589, 12.688], [7.649, 8.38, 6.384], [3.836, 6.4, 8.352], [9.908, 4.815, 6.073], [5.872, 1.86, 5.929], [9.78, 10.181, 11.209], [5.21, 6.528, 7.501], [1.216, 7.961, 9.978], [4.823, 2.22, 11.464], [7.77, 8.082, 7.994], [5.426, 7.0, 10.75], [9.401, 6.834, 9.616], [9.162, 8.438, 5.746], [3.307, 0.58, 7.874], [7.978, 6.803, 8.924], [8.269, 0.25, 10.562], [1.849, 5.777, 14.889], [0.934, 4.253, 5.968], [2.735, 5.126, 11.692], [4.21, 3.451, 8.76], [7.134, 0.873, 9.666], [3.466, 1.676, 12.122], [1.062, 9.296, 9.053], [7.622, 7.149, 14.659], [0.987, 2.714, 5.346], [4.568, 3.38, 10.333], [1.383, 4.032, 7.497], [1.86, 5.415, 5.334], [4.829, 0.07, 7.622], [1.084, 3.537, 10.008], [5.934, 2.714, 12.513], [2.594, 0.757, 6.419], [7.766, 3.491, 6.414], [8.442, 4.004, 13.659], [0.278, 0.039, 5.539], [2.464, 6.873, 5.805], [6.705, 5.84, 15.169], [0.528, 1.597, 7.728], [10.429, 7.304, 10.744], [1.073, 1.298, 6.198], [4.878, 8.314, 16.942], [6.412, 2.93, 15.484], [8.927, 5.413, 18.584], [2.465, 8.699, 22.371], [0.995, 8.702, 20.978], [2.55, 7.183, 18.42], [8.966, 8.71, 20.77], [2.467, 1.697, 22.37], [0.868, 0.225, 17.06], [10.285, 10.469, 19.154], [7.046, 4.959, 17.909], [1.32, 10.45, 22.792], [4.576, 3.462, 19.093], [2.466, 5.195, 22.368], [10.383, 3.448, 21.255], [4.236, 2.189, 16.842], [7.72, 5.201, 22.355], [3.764, 6.948, 22.741], [5.129, 6.95, 21.265], [3.585, 1.545, 18.594], [3.763, 10.448, 22.746], [9.789, 4.899, 16.787], [6.692, 7.817, 13.49], [7.828, 7.218, 18.376], [8.966, 1.7, 20.773], [1.44, 0.317, 15.179], [0.998, 5.198, 20.972], [5.127, 10.449, 21.268], [6.26, 6.803, 17.159], [2.709, 10.098, 17.747], [4.83, 10.494, 19.154], [1.668, 1.894, 18.187], [3.712, 8.703, 20.785], [5.296, 5.724, 11.787], [10.199, 6.89, 19.16], [4.223, 4.549, 13.912], [7.003, 2.158, 18.169], [6.241, 8.7, 20.972], [5.13, 3.448, 21.265], [0.492, 3.342, 17.297], [9.809, 1.649, 16.991], [6.244, 1.698, 20.978], [9.881, 3.494, 19.066], [10.385, 6.95, 21.254], [9.26, 8.686, 18.534], [9.016, 6.953, 22.723], [6.573, 10.447, 22.79], [7.718, 8.701, 22.357], [8.969, 5.201, 20.77], [6.576, 4.02, 13.909], [1.319, 3.45, 22.792], [9.015, 10.452, 22.733], [3.716, 1.696, 20.784], [7.425, 8.079, 15.979], [2.948, 4.412, 15.595], [4.544, 5.26, 16.895], [7.721, 1.698, 22.361], [10.381, 10.452, 21.258], [3.764, 3.445, 22.741], [3.869, 8.679, 18.63], [8.704, 1.378, 18.691], [6.244, 5.201, 20.971], [6.574, 3.453, 22.786], [1.322, 6.947, 22.786], [5.058, 6.868, 19.1], [9.014, 3.451, 22.726], [3.486, 5.484, 18.704], [3.715, 5.195, 20.785], [5.839, 3.451, 17.331], [0.997, 1.7, 20.976], [6.575, 6.951, 22.785], [10.476, 8.962, 16.981], [1.528, 1.595, 13.351], [2.158, 4.494, 17.548], [2.384, 8.291, 15.32], [9.123, 6.826, 14.256], [1.352, 3.168, 15.359], [6.273, 0.078, 15.918], [10.198, 4.963, 14.356], [3.938, 7.124, 13.32], [7.896, 10.14, 18.186]]}, "structure_after_r2SCAN": {"cell_angstrom": [10.5, 10.5, 28.0], "elements": "O O Si O Si O Si O O O O Si O Si O O Si O O O O O O Si O O O O Si O O O Si Si Si O O Si O O Si O Si O O Si Si O O Si O Si Si O Si Si O O O O O O O O O O O Si O O Si Si O O Hf Hf O O O Hf Hf O O O O Hf Hf O Hf O Hf Hf O O O O O O O Hf Hf O O O O O O O O O Hf Hf O O O Hf Hf O O Hf O Hf O O O O Hf O Hf Hf O Hf Hf O O O O O Hf O Hf O O O Dy O Ra O O Ra Dy O O", "tags": "000011001110110101010000001100001000010110110011101011110100011001001010111221221112122122212111212211112111122112121222212221112221122212121221111111111", "positions_angstrom": [[2.664, 7.051, 7.425], [5.564, 3.476, 7.896], [6.219, 0.589, 6.926], [2.446, 10.055, 8.836], [1.245, 4.459, 11.342], [5.34, 8.38, 11.497], [6.163, 3.412, 6.396], [1.375, 8.033, 5.392], [10.221, 0.553, 12.326], [6.838, 6.733, 10.003], [9.712, 8.52, 11.517], [8.824, 4.387, 7.214], [0.776, 3.581, 12.58], [5.022, 8.323, 13.11], [7.292, 1.156, 8.038], [0.347, 5.884, 11.449], [5.41, 6.345, 5.902], [4.145, 7.058, 9.758], [6.736, 7.254, 5.593], [0.096, 10.315, 9.83], [0.376, 8.959, 7.644], [8.032, 5.595, 7.894], [9.531, 3.603, 8.454], [0.558, 3.048, 8.476], [3.46, 4.846, 8.475], [6.916, 9.828, 6.192], [4.332, 9.526, 13.838], [5.681, 1.068, 10.293], [0.179, 8.973, 6.045], [4.008, 6.889, 5.208], [3.392, 2.081, 8.496], [5.607, 4.732, 5.578], [3.923, 5.51, 12.617], [7.649, 8.38, 6.384], [3.836, 6.4, 8.352], [9.908, 4.815, 6.073], [5.872, 1.86, 5.929], [9.703, 10.14, 11.168], [5.21, 6.528, 7.501], [1.232, 7.956, 9.968], [4.763, 2.13, 11.394], [7.77, 8.082, 7.994], [5.438, 6.968, 10.738], [9.438, 6.823, 9.567], [9.162, 8.438, 5.746], [3.307, 0.58, 7.874], [7.997, 6.803, 8.921], [8.194, 0.138, 10.511], [1.806, 5.56, 14.643], [0.934, 4.253, 5.968], [2.737, 5.088, 11.597], [4.21, 3.451, 8.76], [7.076, 0.81, 9.645], [3.385, 1.602, 11.993], [1.061, 9.295, 9.056], [7.542, 7.096, 14.547], [0.987, 2.714, 5.346], [4.572, 3.358, 10.318], [1.383, 4.032, 7.497], [1.86, 5.415, 5.334], [4.829, 0.07, 7.622], [1.103, 3.505, 9.972], [5.919, 2.564, 12.399], [2.594, 0.757, 6.419], [7.766, 3.491, 6.414], [8.405, 3.857, 13.466], [0.278, 0.039, 5.539], [2.464, 6.873, 5.805], [6.573, 5.783, 14.884], [0.528, 1.597, 7.728], [10.444, 7.282, 10.722], [1.073, 1.298, 6.198], [4.801, 8.17, 16.666], [6.342, 2.79, 15.284], [8.779, 5.227, 18.324], [2.258, 8.516, 22.065], [0.788, 8.519, 20.672], [2.41, 7.032, 18.033], [8.758, 8.527, 20.464], [2.26, 1.514, 22.064], [0.664, 0.019, 16.829], [10.062, 10.249, 18.846], [6.951, 4.762, 17.538], [1.112, 10.267, 22.486], [4.402, 3.28, 18.819], [2.259, 5.012, 22.062], [10.176, 3.265, 20.949], [3.992, 2.138, 16.52], [7.513, 5.017, 22.049], [3.557, 6.765, 22.435], [4.922, 6.766, 20.959], [3.398, 1.382, 18.28], [3.556, 10.265, 22.44], [9.674, 4.747, 16.495], [6.552, 8.058, 13.646], [7.569, 6.971, 18.364], [8.759, 1.516, 20.467], [1.249, 0.166, 14.965], [0.791, 5.015, 20.666], [4.92, 10.266, 20.962], [6.117, 6.628, 16.997], [2.532, 9.935, 17.478], [4.654, 10.338, 18.839], [1.476, 1.709, 17.933], [3.504, 8.52, 20.479], [5.313, 5.665, 11.726], [10.025, 6.716, 18.836], [4.198, 4.392, 13.756], [6.792, 1.963, 17.95], [6.034, 8.517, 20.666], [4.923, 3.265, 20.959], [0.316, 3.144, 17.01], [9.622, 1.469, 16.711], [6.036, 1.514, 20.672], [9.699, 3.312, 18.774], [10.178, 6.766, 20.948], [8.986, 8.477, 18.176], [8.809, 6.769, 22.417], [6.366, 10.264, 22.484], [7.511, 8.518, 22.051], [8.762, 5.018, 20.464], [6.548, 3.915, 13.759], [1.112, 3.266, 22.486], [8.808, 10.269, 22.427], [3.508, 1.513, 20.478], [7.542, 7.825, 16.01], [2.858, 4.177, 15.397], [4.401, 5.094, 16.658], [7.514, 1.515, 22.055], [10.174, 10.269, 20.952], [3.556, 3.262, 22.435], [3.729, 8.53, 18.315], [8.51, 1.189, 18.402], [6.036, 5.017, 20.665], [6.367, 3.27, 22.48], [1.115, 6.764, 22.48], [4.866, 6.694, 18.822], [8.807, 3.268, 22.42], [3.284, 5.33, 18.416], [3.508, 5.012, 20.479], [5.684, 3.277, 17.1], [0.79, 1.517, 20.67], [6.368, 6.768, 22.479], [10.289, 8.755, 16.686], [1.452, 1.496, 13.262], [1.984, 4.293, 17.306], [2.193, 8.113, 15.115], [8.968, 6.738, 13.952], [1.232, 2.964, 15.133], [6.155, -0.083, 15.653], [10.103, 4.902, 14.185], [3.923, 7.031, 13.246], [7.677, 9.971, 17.91]]}, "notes_on_the_results": {"known_limit": "Where our DFT code holds a lanthanide's 4f shell in the core, it uses pslibrary's PAW files with an added f projector. That projector was set by agreement with VASP, so a repeat in VASP isn't wholly independent. "}, "run_times": ["melt and quench of 2 cells with the learned potential PET-MAD, 64 runs (153 atoms): 2,595 to 5,361 s each on 4 vCPUs (AMD EPYC, Intel Xeon).", "r²SCAN relaxation in our DFT code, 128 runs (153 atoms): 208 to 2,687 s each on 16 vCPUs (AMD EPYC, Intel Xeon).", "HSE06 single point in our DFT code, 4 runs (153 atoms): 413 to 945 s each on 16 vCPUs (AMD EPYC, Intel Xeon)."]}